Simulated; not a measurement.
{"formula": "Bi12SiO20", "space_group": "I23", "property": "the gap in a hybrid whose share of exact exchange follows the crystal's screening", "method": {"name": "a dielectric-dependent hybrid, starting from the crystal as relaxed in r²SCAN", "program": "dft", "run_in": "DD-r²SCANH with spin–orbit coupling", "in_general": "DD-r²SCANH is r²SCAN with a share 1/ε∞ of exact exchange at every range. Elements beyond Ni bring spin–orbit coupling, except beside some lanthanides. Zero-point motion, narrowing wide gaps by up to 1 eV, is omitted. Allowing for both, over 39 solids (Riemelmoser et al., 2026, Nat. Commun. 17, 8323) its mean error was 0.1 eV for gaps under 4.5 eV and 0.4 above. HSE06 rivals it only below 2 eV. The DFT code gives the permittivity and the levels, and our own scripts find the band edges among them.", "caveats": ["This hybrid has no fitted number, but its authors chose r²SCAN as its base by agreement with measured band gaps, and this crystal may have been among those compared."]}, "notes": ["The DFT code calculated the crystal as relaxed in r²SCAN, with no atom moved, in the dielectric-dependent hybrid DD-r²SCANH, which here is r²SCAN with 17.7% exact exchange at every range.", "That share is the inverse of the electronic permittivity, which by perturbation theory in r²SCAN is 5.65."], "values": {"band_gap_by_DD-r²SCANH_in_eV": 3.73, "excess_of_the_least_direct_gap_over_the_band_gap_by_DD-r²SCANH_in_eV": 0.26, "electronic_permittivity_by_r²SCAN": 5.65}, "structure": {"cell": {"a": 10.147}, "sites": [["Bi", "24f", 0.0162, 0.1759, 0.3178], ["Si", "2a", 0, 0, 0], ["O", "8c", 0.1972, 0.1972, 0.1972], ["O", "8c", 0.4061, 0.4061, 0.4061], ["O", "24f", 0.0136, 0.3667, 0.7503]], "relaxed_in": "r²SCAN", "starting_structure": "a measured one from the Crystallography Open Database"}, "notes_on_the_results": {"notes": ["Band gap in DD-r²SCANH, with spin–orbit coupling: 3.73 eV, indirect, from a point near k = (0.03, 0.03, 0) to a point near k = (0.66, 0, 0). The least direct gap is 3.98 eV, at a point near k = (0.6, 0, 0). Without the coupling the band gap is 4.10 eV. The change that the coupling makes was found on a coarser k-mesh. Here k is in the reciprocal axes of the conventional cell."]}, "run_times": {"this_calculation": ["r²SCAN DFPT permittivity and Born charges with their ground state (33 atoms, 3×3×3 k-mesh, 4×4×4 k-mesh for the field's response in a reduced basis): 5.5 min on 16 vCPUs (Intel Xeon).", "r²SCAN-based global hybrid single point with band energies, 2 runs (33 atoms): 77 s (2×2×2 k-mesh, bands at 2 k-points) and 2.8 min (3×3×3 k-mesh, bands at 4 k-points) on 16 vCPUs.", "r²SCAN+SOC single point with band energies (33 atoms, 3×3×3 k-mesh, with a search for the band edges over many further k-points): 15 min on 16 vCPUs (AMD EPYC).", "r²SCAN-based global hybrid+SOC single point with band energies (33 atoms, 2×2×2 k-mesh, bands at 3 k-points): 3.8 min on 32 vCPUs (AMD EPYC).", "Together these used 8.7 vCPU-hours."]}}